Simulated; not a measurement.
{"formula": "ZnSiN2", "space_group": "Pna2_1", "property": "relaxed structure and ground state", "method": {"name": "AM05", "program": "VASP 6.6.1", "in_general": "The crystal is relaxed with density functional theory in VASP, a plane-wave PAW code, using AM05, a GGA functional, with spin. DFT starts from a learned potential's guess (PET-MAD or PET-OMat) where that lies near the starting structure, and from the starting structure too where the guess goes far. A few collinear magnetic orders are tried wherever a moment survives, and the relaxation keeps the starting symmetry unless such an order lowers it. All this is at 0 K, for perfectly ordered crystals, without zero-point energy, spin–orbit coupling, a Hubbard U or long-range dispersion forces. VASP gives the energies, forces and stresses, and our own optimiser moves the atoms and the cell, with the stress corrected for the finite cutoff.", "caveats": ["H₂ and N₂ may have been run in smaller boxes in this functional, which moves their energies by about 4 and 3 meV per atom."]}, "structure": {"cell": {"a": 5.239, "b": 6.238, "c": 5.025}, "sites": [["Zn", "4a", 0.0844, 0.1246, 0], ["Si", "4a", 0.0733, 0.6252, 0.0001], ["N", "4a", 0.0567, 0.6003, 0.3472], ["N", "4a", 0.1064, 0.1504, 0.4033]], "relaxed_in": "AM05", "starting_structure": "a calculated one from the Materials Project", "before_relaxation": {"space_group": "Pna2_1", "cell": {"a": 5.239, "b": 6.252, "c": 5.025}, "sites": [["Zn", "4a", 0.0835, 0.1244, 0], ["Si", "4a", 0.0727, 0.6251, 0.0006], ["N", "4a", 0.0557, 0.5985, 0.3462], ["N", "4a", 0.108, 0.1522, 0.4054]]}}, "values": {"volume_Å3_per_atom": 10.26, "density_g_per_cm3": 4.91, "formation_energy_eV_per_atom": -0.825, "band_gap_eV": 3.48, "least_direct_gap_eV": 3.69, "magnetic_order": "none"}, "notes_on_the_results": {"notes": ["Relaxed ZnSiN₂: space group Pna2_1, 16 atoms in the primitive cell, 10.26 Å³ per atom, 4.91 g/cm³", "Neighbours: Zn has 4 N (1 at 2.02 and 3 at 2.04 Å) [ZnN₄ tetrahedron, angles 105 to 116°]. Si has 4 N (1 at 1.74, 2 at 1.75 and 1 at 1.76 Å) [SiN₄ tetrahedron]. N1 has 2 Si at 1.74 and 1.75 Å (122° apart) and 2 Zn at 2.02 and 2.04 Å. N2 has 2 Si at 1.75 and 1.76 Å (121° apart) and 2 Zn at 2.04 Å. The shortest Zn–Si distance is 3.00 Å, Si–Si 3.05 Å and Zn–Zn 3.05 Å.", "Formation energy: −0.825 eV per atom, from hcp Zn (space group P6_3/mmc), Si (space group Fd-3m) and N₂ molecules.", "Magnetism: no moments survive from a start with parallel spins.", "Band gap (AM05): 3.48 eV, indirect, from the zone-boundary point k = (0, 0.5, 0.5) to Γ. The least direct gap is 3.69 eV, at Γ. Here k is in the reciprocal axes of the conventional cell."]}, "run_times": {"this_calculation": ["VASP, AM05 single point, 2 runs (16 atoms): 29 s (36 k-points, spin-polarised, light settings) and 29 s (120 k-points) on 32 vCPUs.", "The learned potential PET-OMat, finite-difference Hessian to precondition DFT's relaxation (16 atoms): 5 s on 4 vCPUs (AMD EPYC).", "VASP, AM05 relaxation (16 atoms, 36 k-points, 3 steps): 42 s on 32 vCPUs (Intel Xeon).", "VASP, AM05 single point with band energies (16 atoms, 72 k-points, bands at 139 k-points): 74 s on 32 vCPUs (Intel Xeon).", "Together these used 93 vCPU-minutes."]}}